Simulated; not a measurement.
{"formula": "Sr2MnMoO6", "space_group": "I4/m", "property": "magnetic ground state among collinear orders", "method": {"name": "r²SCAN+U (U = 1.7 eV on Mn and 2.7 eV on Mo)", "program": "dft", "known_error": "On oxides and halides with a U in our tests, it told rightly whether a magnet has a net moment or is an antiferromagnet in 158 of 184, missed measured ordered moments by 0.3 μB on average, and gave an order to 10 of 11 that really have none. Its competing phases and elements may have used any of our builds. Put on one zero, their energies agreed within 0.13 meV per atom in nine of ten, but about one magnetic run in fifty ended in another state."}, "notes": ["The moments are spins alone, and a site's is that within a sphere whose radius is about 0.4 of its atom's shortest bond.", "In our tests on oxides of divalent Mn or Ni, the gap in r²SCAN with a U was mostly too narrow, by up to 1.8 eV."], "caution": "Some of these results are doubtful; see the notes after them.", "values": {"magnetic_order": "antiferromagnetic", "kind_of_order_is_decided_in_this_method": true, "net_moment_μB_per_formula_unit": 0.0, "site_moments_μB": {"Mn": [4.14, -4.14]}, "list_of_orders": [{"order": "the ground state's order (spins opposed in half of the Mn–Mn pairs at 5.61 Å and half at 5.68 Å)", "energy_meV_per_magnetic_atom": -13.9}, {"order": "spins opposed in all of the Mn–Mn pairs at 5.61 Å and half at 5.68 Å", "energy_meV_per_magnetic_atom": -13.7}, {"order": "spins opposed in none of the Mn–Mn pairs at 5.61 Å and all at 5.68 Å", "energy_meV_per_magnetic_atom": -7.5}, {"order": "spins opposed in none of the Mn–Mn pairs at 5.61 Å and half at 5.68 Å", "energy_meV_per_magnetic_atom": -5.7}, {"order": "parallel spins", "energy_meV_per_magnetic_atom": 0}]}, "structure": {"cell": {"a": 5.613, "c": 8.129}, "sites": [["Sr", "4d", 0, 0.5, 0.25], ["Mn", "2a", 0, 0, 0], ["Mo", "2b", 0, 0, 0.5], ["O", "4e", 0, 0, 0.2634], ["O", "8h", 0.2132, 0.3144, 0]], "relaxed_in": "r²SCAN+U (U = 1.7 eV on Mn and 2.7 eV on Mo)", "starting_structure": "a calculated one from the Materials Project"}, "ground_state": {"method": "r²SCAN+U", "program": "dft", "energy_above_hull_meV_per_atom": 0}, "notes_on_the_results": {"notes": ["By their coarse meshes of k-points, the list's energies can be several meV off.", "The crystal's relaxation began in space group P4/m with 20 atoms in the primitive cell, and ended within 0.03 Å of the higher symmetry of space group I4/m.", "Spins are opposed in half of the Mn–Mn pairs at 5.61 Å and in half at 5.68 Å. The spins form (100) layers 2.8 Å apart, two up and two down.", "This is the lowest state found from five collinear starts. The list's distances and energies, per Mn, are from rougher runs with fewer k-points, on the structure relaxed from parallel spins. With the two compared states relaxed and with the full k-points, this state lies 14.0 meV per Mn below parallel spins."]}}